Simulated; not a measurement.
{"formula": "GaTi4Se8", "space_group": "R-3m", "property": "orbital make-up of the electronic states", "method": {"name": "r²SCAN, with Löwdin's projections of the states", "program": "our DFT code", "known_error": "In our tests on 61 crystals, our DFT code and VASP agreed within 0.05 eV on a centre and 1 point on a share nine times in ten, but another choice of orbitals often changes a share by 10 to 60% of itself, and typically moves a centre by 0.1 eV, or by 0.3 for an early metal's d and 0.7 for a metal's p."}, "notes": ["Our DFT code projects the states on free atoms' orbitals, made orthogonal by Löwdin's method, and our own script averages over energy, so counts and shares are approximate.", "A shell's centre is the mean energy of the middle 80% of its filled states, over all its element's atoms, and its marks are the means around their 10% and 90% points. Its count includes its share of the bonds, so a formally empty shell has one too.", "Energies are from the Fermi level, and states are counted down to −17 eV. A shell may have gaps between its marks, so its centre is a mean and needn't be a level. Weight in a distant band can pull a mark far out, and the centre too.", "Densities of states are of both spins, and are converged to about 5%, except beside narrow peaks and in dips. Those at the Fermi level are averaged over about 0.1 eV, so beside a steep edge they take in its tail.", "The rest of the states lies in shells that aren't named, such as most elements' outer s, or in no orbital, as between the atoms. Most metals' empty p shells aren't projected on, so their neighbours' counts and shares take in part of that weight.", "These states are calculated without spin–orbit coupling, which would split Se 4p."], "caution": "The crystal's structure or ground state is in some doubt; see the notes after the results.", "values": {"filled_shells": {"Ga 4s": {"electrons_per_atom": 1.6, "centre_eV": -4.73, "lower_mark_eV": -9.3, "upper_mark_eV": -0.8}, "Ga 4p": {"electrons_per_atom": 1.3, "centre_eV": null, "lower_mark_eV": null, "upper_mark_eV": -3.1}, "Ti 3d": {"electrons_per_atom": 2.7, "centre_eV": -3.01, "lower_mark_eV": null, "upper_mark_eV": -0.6}, "Se 4p": {"electrons_per_atom": 4.5, "centre_eV": -3.39, "lower_mark_eV": -5.3, "upper_mark_eV": -1.7}}, "states_at_the_fermi_level_per_eV_per_atom": 0.38, "mean_states_per_eV_per_atom_in_ranges_from_the_fermi_level": {"−1.5 to 0 eV": 0.26, "−0.3 to 0 eV": 0.25, "0 to 0.3 eV": 0.6, "0 to 1.5 eV": 1.1}, "shares_at_the_fermi_level_percent": {"Ti 3d": 81, "Se 4p": 13, "Ga 4s": 1, "Ga 4p": 1, "the rest": 4}, "states_at_the_fermi_level_per_eV_per_atom_of_its_element": {"Ga 4s": 0.064, "Ga 4p": 0.027, "Ti 3d": 0.99, "Se 4p": 0.077}}, "structure": {"cell": {"a": 7.15, "c": 20.343}, "sites": [["Ga", "3a", 0, 0, 0], ["Ti", "3b", 0, 0, 0.5], ["Ti", "9d", 0.5, 0, 0.5], ["Se", "6c", 0, 0, 0.2409], ["Se", "18h", 0.1668, 0.8332, 0.5756]], "relaxed_in": "r²SCAN", "starting_structure": "a calculated one from the Alexandria database"}, "ground_state": {"method": "r²SCAN", "program": "our DFT code", "energy_above_hull_meV_per_atom": 41, "magnetic_order": "ferromagnetic", "kind_of_order_is_decided_in_this_method": false}, "notes_on_the_results": {"notes": ["Part of Ga 4p lies far down, among the s bands, which pull its lower mark down to −13.8 eV, and can pull its centre too, which comes out at −7.01 eV, so neither is given as a value.", "Part of Ti 3d lies far down, among the s bands, which pull its lower mark down to −7.1 eV, so that isn't given as a value.", "Within 1.5 eV of the Fermi level the density of states, per eV and atom and averaged over about 0.1 eV, is highest (1.87) at +1.15 eV. Within 1.5 eV of the Fermi level it is lowest (0.12) at −0.40 eV.", "The remaining notes are on the crystal's structure and ground state.", "Another structure of this formula, one built by analogy with a form of GaTi₄S₈, in space group F-43m, lies 41 meV per atom below the crystal.", "The magnetic order is undecided, since the lowest states are too close to rank with confidence. DFT often gives a metal weak moments that the real one lacks, so this one's may not be real."]}, "run_times": {"this_property": ["Our DFT code, r²SCAN single point with density of states, 2 runs (13 atoms, 11×11×11 k-mesh for the density of states, spin-polarised): 2.3 min (6×6×6 k-mesh) and 2.6 min (9×9×9 k-mesh) on 16 vCPUs (Intel Xeon)."]}}